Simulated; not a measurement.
{"formula": "HC(NH2)2SnI3", "space_group": "Amm2", "property": "orbital make-up of the electronic states", "method": {"name": "r²SCAN, with Löwdin's projections of the states", "program": "our DFT code", "known_error": "In our tests on 61 crystals, our DFT code and VASP agreed within 0.05 eV on a centre and 1 point on a share nine times in ten, but another choice of orbitals often changes a share by 10 to 60% of itself, and typically moves a centre by 0.1 eV, or by 0.3 for an early metal's d and 0.7 for a metal's p."}, "notes": ["Our DFT code projects the states on free atoms' orbitals, made orthogonal by Löwdin's method, and our own script averages over energy, so counts and shares are approximate.", "A shell's centre is the mean energy of the middle 80% of its filled states, over all its element's atoms, and its marks are the means around their 10% and 90% points. Its count includes its share of the bonds, so a formally empty shell has one too.", "Energies are from the valence-band top, and states are counted down to −12 eV, or −17 for Sn 5s. A shell may have gaps between its marks, so its centre is a mean and needn't be a level. Weight in a distant band can pull a mark far out, and the centre too.", "The shares of the highest filled and the lowest empty state are means over any states that are degenerate with them. Those within 0.3 eV can differ, since a flatter band nearby can outweigh that state.", "The rest of the states lies in shells that aren't named, such as most elements' outer s, or in no orbital, as between the atoms.", "These states are calculated without spin–orbit coupling, which would split I 5p and Sn 5p.", "The remaining notes are on the crystal's structure and ground state.", "With spin–orbit coupling a gap in r²SCAN is usually too narrow, so it needn't be nearer the real one than the gap without."], "caution": "Some of these results are doubtful; see the notes after them.", "structure": {"cell": {"a": 6.483, "b": 8.69, "c": 9.141}, "sites": [["Sn", "2a", 0, 0, 0], ["C", "2b", 0.5, 0, 0.475], ["N", "4c", 0.3226, 0, 0.5421], ["H", "2b", 0.5, 0, 0.3562], ["H", "4c", 0.1925, 0, 0.4817], ["H", "4c", 0.3104, 0, 0.6525], ["I", "2b", 0.5, 0, -0.015], ["I", "4d", 0, 0.2431, 0.2781]], "relaxed_in": "r²SCAN", "starting_structure": "a calculated one from the Materials Project"}, "values": {"filled_shells": {"Sn 5s": {"electrons_per_atom": 1.9, "centre_eV": -6.34, "lower_mark_eV": -9.0, "upper_mark_eV": -1.3}, "Sn 5p": {"electrons_per_atom": 1.4, "centre_eV": -3.43, "lower_mark_eV": -4.2, "upper_mark_eV": -1.7}, "C 2p": {"electrons_per_atom": 2.2, "centre_eV": -8.45, "lower_mark_eV": -11.6, "upper_mark_eV": -6.9}, "N 2p": {"electrons_per_atom": 3.7, "centre_eV": -7.85, "lower_mark_eV": -11.5, "upper_mark_eV": -3.5}, "H 1s": {"electrons_per_atom": 0.4, "centre_eV": -9.16, "lower_mark_eV": -11.7, "upper_mark_eV": -7.3}, "I 5p": {"electrons_per_atom": 5.4, "centre_eV": -2.4, "lower_mark_eV": -4.0, "upper_mark_eV": -1.6}}, "shares_within_0.3_eV_of_the_valence_band_top_percent": {"I 5p": 52, "Sn 5s": 29, "Sn 5p": 16, "the rest": 3}, "shares_within_0.3_eV_of_the_conduction_band_bottom_percent": {"Sn 5p": 82, "I 5p": 6, "the rest": 11}, "shares_of_the_highest_filled_state_percent": {"I 5p": 61, "Sn 5s": 33, "Sn 5p": 4, "the rest": 1}, "shares_of_the_lowest_empty_state_percent": {"Sn 5p": 87, "I 5p": 2, "the rest": 11}}, "ground_state": {"method": "r²SCAN", "program": "our DFT code", "energy_above_hull_meV_per_atom": 58, "magnetic_order": "none"}, "notes_on_the_results": {"notes": ["What a shell has below the lowest energy that is counted, as in the 2s bands of N, O and F, is left out, so its count can be short. That limit may run through a band here, so the marks and centres of C 2p, N 2p and H 1s may depend on it.", "At the valence-band top the band is so light that few k-points lie near it, so the shares within 0.3 eV of it may be off by 10 points.", "The remaining notes are on the crystal's structure and ground state.", "At its size, the gap in r²SCAN is typically 20 to 40% too narrow, by our tests, and can be under half the real one."]}, "run_times": {"this_property": ["Our DFT code, r²SCAN single point with density of states (12 atoms, 5×5×5 k-mesh, 9×9×9 k-mesh for the density of states): 24 s on 16 vCPUs (AMD EPYC)."]}}